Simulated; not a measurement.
{"formula": "MnPtTe4", "space_group": "C2/m", "property": "one free layer's structure and bands, and the energy to peel it off the crystal", "method": {"name": "r²SCAN+rVV10, with HSE06 for the gap that is marked so", "program": "dft", "known_error": "Layers with moments or a Hubbard U are all but untested against measurement, and in our tests of r²SCAN+rVV10 on others its exfoliation energies lay within the wide scatter of measurements for three crystals and 35% under the one measurement for a fourth, the gaps of 11 monolayers were on average a fifth narrower than tunnelling spectra give on a substrate (which itself narrows them), and the ionisation energies of three dichalcogenides were within 0.15 eV of the usual values on a substrate, so that with the narrow gaps their affinities came out 0.4 to 0.6 eV too large, while wide-gap BN's ionisation energy was 1.5 eV too small. Those tests were all without HSE06."}, "notes": ["Energies are for each Å² that the layer has in the crystal.", "The gap is called direct or indirect in the zone of the layer's magnetic cell.", "Here k is in the reciprocal vectors of the layer's cell.", "The layer's other figures leave out spin–orbit coupling.", "The free layer keeps the order of spins that it has within the crystal, and no other was tried.", "The shortest contact between the crystal's layers is Te–Te.", "The layer was relaxed with about 14 Å of vacuum between its images, keeping its symmetry, and wasn't tested for distortions or unstable vibrations. Its cell is converged to about 0.3% by its stress, with any steps made between relaxations in fixed cells.", "The space group and the ground state are the bulk crystal's, as are the sizes of the errors in the later notes, though their warnings about the method hold for the layer too.", "The remaining notes are on the crystal's structure and ground state.", "r²SCAN+rVV10 can give a metal moments that are too large, or that the real one lacks, and can choose the wrong order."], "caution": "Some of these results are doubtful; see the notes after them.", "structure": {"free_layer": {"layer_group_in_its_standard_setting": "p2/m11", "cell": {"a": 3.917, "b": 13.486, "gamma": 90.0}, "columns": ["element", "x", "y", "height_Å", "moment_within_its_sphere_μB"], "atoms": [["Mn", 0.0, 0.0, 0.0, -3.49], ["Mn", 0.0, 0.5, 0.0, 3.49], ["Pt", 0.5, 0.25, 0.0, 0.0], ["Pt", 0.5, 0.75, 0.0, 0.0], ["Te", 0.5, 0.4167, -1.481, -0.15], ["Te", 0.5, 0.9167, -1.481, 0.15], ["Te", 0.0, 0.1679, -1.459, 0.1], ["Te", 0.0, 0.6679, -1.459, -0.1], ["Te", 0.0, 0.3321, 1.459, -0.1], ["Te", 0.0, 0.8321, 1.459, 0.1], ["Te", 0.5, 0.0833, 1.481, 0.15], ["Te", 0.5, 0.5833, 1.481, -0.15]], "relaxed_in": "r²SCAN+rVV10"}, "bulk_crystal": {"cell": {"a": 12.946, "b": 3.988, "c": 6.974, "beta": 120.98}, "sites": [["Mn", "2a", 0, 0, 0], ["Pt", "2d", 0, 0.5, 0.5], ["Te", "4i", 0.1261, 0, 0.7844], ["Te", "4i", 0.369, 0, 0.7044]], "relaxed_in": "r²SCAN+rVV10", "starting_structure": "a calculated one from the Alexandria database"}}, "values": {"exfoliation_energy_meV_per_Å2": 26.1, "exfoliation_energy_meV_per_atom": 121, "layer_band_gap_eV": 0.1, "layer_gap_is_direct": false, "layer_least_direct_gap_eV": 0.31, "layer_valence_top_at": "Γ", "layer_conduction_bottom_at": "a point near k = (0.25, 0.5)", "layer_band_gap_hse06_eV": 0.2, "layer_band_gap_with_spin_orbit_eV": 0.0, "layer_ionisation_energy_eV": 4.65, "layer_electron_affinity_eV": 4.55, "layer_magnetic_order": "antiferromagnetic", "layer_thickness_between_outermost_nuclei_Å": 2.96, "layer_strain_when_freed_percent": {"least": -3.3, "greatest": -1.8}, "layer_spacing_in_the_crystal_Å": 5.55, "shortest_contact_between_layers_Å": 3.46}, "ground_state": {"method": "r²SCAN+rVV10", "program": "dft", "energy_above_hull_meV_per_atom": 25, "magnetic_order": "antiferromagnetic"}, "notes_on_the_results": {"notes": ["Where the edges lie is less sure than the gap, since other valleys may come close.", "In HSE06, by the DFT code, at the same positions and without spin–orbit coupling, the layer's gap is 0.20 eV. The crystal's gap in HSE06 is zero.", "In the DFT code's r²SCAN+rVV10, the layer's gap is none, or under 0.05 eV, with spin–orbit coupling and 0.10 eV without. The run with the coupling was started with the spins along the layer's normal. The coupling may have inverted the bands, which wasn't tested.", "The cell given is the layer's magnetic one, with 2 times the area of its chemical cell.", "r²SCAN can give a metal moments that the real one lacks, so the layer's may be false, and so may the gap that it has with them."]}, "run_times": {"this_property": ["r²SCAN+rVV10 single point, 13 runs (12 atoms, spin-polarised): from 13 s (24 k-points, cell with vacuum) to 2.1 min (672 k-points) on 16 vCPUs, summing to 17 min.", "r²SCAN+rVV10 relaxation in a fixed cell, 5 runs (12 atoms, 56 k-points, spin-polarised, cell with vacuum): from 37 s (4 steps) to 60 s (5 steps) on 16 vCPUs (Intel Xeon), summing to 4.0 min.", "r²SCAN+rVV10 single point with band energies, 7 runs (12 atoms, spin-polarised, cell with vacuum): from 19 s (20 k-points, bands at 14 k-points) to 2.6 min (24 k-points, bands at 67 k-points) on 16 vCPUs, summing to 7.2 min.", "HSE06 single point with band energies, 5 runs (12 atoms, spin-polarised): from 58 s (10 k-points, bands at 5 k-points, cell with vacuum) to 2.3 min (54 k-points, bands at 9 k-points) on 32 vCPUs (Intel Xeon), summing to 7.9 min.", "HSE06 single point with band energies (12 atoms, 54 k-points, bands at 9 k-points, spin-polarised): 2.2 min on 16 vCPUs (Intel Xeon).", "PBEsol+U single point, 4 runs (12 atoms, spin-polarised): from 13 s (15 k-points) to 17 s (4 k-points, cell with vacuum) on 4 vCPUs (Intel Xeon), summing to 60 s.", "PBEsol+U search for the lowest filling of the orbitals, 2 runs (12 atoms, spin-polarised, light settings): 18 s (15 k-points) and 36 s (4 k-points, cell with vacuum) on 4 vCPUs (Intel Xeon).", "r²SCAN+rVV10+SOC single point with band energies (12 atoms, 20 k-points, bands at 14 k-points, cell with vacuum): 71 s on 16 vCPUs (Intel Xeon).", "Together these used 13 vCPU-hours."]}}